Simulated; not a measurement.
{"series": "Knocking Hf, kicked with any ligands of its own, off hydroxylated monoclinic HfO₂(001), with 7.6 bridging OH per nm², along the normal, after a modification (OH replaced by Cl)", "what_changes": "the coverage, and with it the site", "about": "These values are gathered from the members' own records, and the series may have further members that aren't given here. A pair of members is compared in the methods that have both. The methods disagree on it if two put it in opposite orders, each by more than any stated margin, and it's otherwise too close to tell if one is within that margin. Signs are counted likewise. A percentage is null where the mean size is within the margin. Agreement between methods doesn't show that they're right.", "quantities": [{"quantity": "the least kick that takes it off, in eV", "methods_and_checks": ["Molecular dynamics in r²SCAN in VASP, on few k-points, with each threshold found to within 3%. Where surfaces are compared, each has one site, chosen for its few bonds to the host, and beside a foreign atom if any is. It needn't be the easiest site. A group's atoms all get the same velocity, and the threshold for a recoil of just one of them could be quite different. A sample was searched again in other functionals. Three thresholds in r²SCAN were checked against electron-beam damage. A threshold's largest part is the energy to free an atom, which was checked by 24 elements' cohesive energies, without zero-point or spin–orbit terms. In r²SCAN those are a mean of 0.36 eV (6%) off, and the differences between elements 0.51 eV (25%), of which 94% have the right sign. The three thresholds meet the marks that were set beforehand, and those differences miss theirs, of 20%. Neither check has a surface of this sort, so it's unchecked."], "members": [{"member": "none: Hf from atom 96, with 6 bonds to O", "note": "HfO(OH)₂ leaves. Its own record lists doubts.", "r²SCAN": 12.3}, {"member": "2 in the cell, or 1.9 per nm²: HfCl from atom 67, with 5 bonds to O", "note": "HfClO(OH) leaves. Its own record lists doubts.", "r²SCAN": 19.9}]}, {"quantity": "the frozen removal energy, in eV", "methods_and_checks": ["In VASP, on few k-points. The energy to take the kicked atoms far away with every atom frozen, theirs and the slab's, as single points on the r²SCAN structure. The slab and the free atoms are each neutral, and each the lowest that a few starting spins led to. The other methods start from r²SCAN's electronic states, and only rVV10 has long-range dispersion. Nothing relaxes, so it's more than a desorption energy. It can't be measured."], "members": [{"member": "none: Hf from atom 96, with 6 bonds to O", "note": "Its own record lists doubts.", "r²SCAN": 24.68, "r²SCAN+rVV10": 25.01, "PBEsol": 24.63, "RPBE": 22.16, "HSE06": 24.86}, {"member": "2 in the cell, or 1.9 per nm²: HfCl from atom 67, with 5 bonds to O", "note": "Its own record lists doubts.", "r²SCAN": 20.56, "r²SCAN+rVV10": 21.01, "PBEsol": 20.48, "RPBE": 18.13, "HSE06": 20.47}], "agreement": {"margin": 0.1, "all methods": {"on_each_member's_sign": {"agree": 2, "disagree": 0}, "on_each_pair's_order": {"agree": 1, "disagree": 0}}, "r²SCAN+rVV10 against r²SCAN": {"on_each_member's_sign": {"agree": 2, "disagree": 0}, "on_each_pair's_order": {"agree": 1, "disagree": 0}, "mean_difference": 0.39, "mean_absolute_difference_as_percent_of_the_mean_size": 1.7, "mean_absolute_difference_in_changes_between_members_as_percent_of_their_mean_size": 2.9}, "PBEsol against r²SCAN": {"on_each_member's_sign": {"agree": 2, "disagree": 0}, "on_each_pair's_order": {"agree": 1, "disagree": 0}, "mean_difference": -0.065, "mean_absolute_difference_as_percent_of_the_mean_size": 0.3, "mean_absolute_difference_in_changes_between_members_as_percent_of_their_mean_size": 0.7}, "RPBE against r²SCAN": {"on_each_member's_sign": {"agree": 2, "disagree": 0}, "on_each_pair's_order": {"agree": 1, "disagree": 0}, "mean_difference": -2.47, "mean_absolute_difference_as_percent_of_the_mean_size": 10.9, "mean_absolute_difference_in_changes_between_members_as_percent_of_their_mean_size": 2.2}, "HSE06 against r²SCAN": {"on_each_member's_sign": {"agree": 2, "disagree": 0}, "on_each_pair's_order": {"agree": 1, "disagree": 0}, "mean_difference": 0.045, "mean_absolute_difference_as_percent_of_the_mean_size": 0.6, "mean_absolute_difference_in_changes_between_members_as_percent_of_their_mean_size": 6.6}}}]}